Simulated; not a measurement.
{"formula": "PtGaS", "space_group": "P2_1", "property": "spin–orbit splittings at the band edges", "method": {"name": "r²SCAN with spin–orbit coupling", "program": "dft", "known_error": "In our tests on 11 semiconductors with no atom heavier than tellurium, r²SCAN's split-off energies were typically 5% under the measured ones (in Carrier and Wei, arXiv:cond-mat/0403409), while its gaps are usually too narrow, and its spin splittings have had only one test against measurement (Sakano et al., arXiv:1205.3005)."}, "notes": ["The bands, and so the gap, were made self-consistent with spin–orbit coupling, with no atom moved.", "Coordinates of k are in the reciprocal axes of the conventional cell."], "caution": "The crystal's structure or ground state is in some doubt; see the notes after the results.", "values": {"r²SCAN_gap_without_the_coupling_eV": 0.36, "r²SCAN_gap_with_the_coupling_eV": 0.34, "valence_top_at": "near k = (0.62, 0, −0.32)", "conduction_bottom_at": "near k = (0, 0.35, 0.5)", "valence_spin_splitting_meV": 66, "conduction_spin_splitting_meV": 90}, "structure": {"cell": {"a": 6.08, "b": 6.08, "c": 6.179, "beta": 114.59}, "sites": [["Pt", "2a", 0.2123, 0, 0.4579], ["Pt", "2a", 0.2398, 0.4982, 0.9487], ["Ga", "2a", 0.1624, 0.8677, 0.0589], ["Ga", "2a", 0.348, 0.3672, 0.3781], ["S", "2a", 0.1695, 0.6151, 0.5545], ["S", "2a", 0.3518, 0.107, 0.8664]], "relaxed_in": "r²SCAN", "starting_structure": "a calculated one from the Alexandria database"}, "ground_state": {"method": "r²SCAN", "program": "dft", "energy_above_hull_meV_per_atom": 117, "magnetic_order": "none"}, "notes_on_the_results": {"notes": ["Without the coupling, neither edge is a threefold level that lies clear of the other bands, so no split-off energy is given.", "Spins at the valence edge: the band's two branches lie 66 meV apart, with their spins along [2 0 1]. The edge is a valley away from the k-points at which time reversal makes them meet, so it has no linear coefficient. Of such points the band comes nearest to the edge at the zone-boundary point k = (0.5, 0.5, 0), 185 meV lower, near which its branches part by 2αk, with α of 1.85 eV Å along [0 1 0] and next to nothing across it.", "Spins at the conduction edge: the band's two branches lie 90 meV apart. The edge lies 0.151 Å⁻¹ from the zone-boundary point k = (0, 0.5, 0.5), where time reversal makes them meet, and 230 meV lower than the band there. That is more than the splitting, so the edge has been moved by something else, and no linear coefficient describes it. Close to that point the band's branches part by 2αk, with α of 2.37 eV Å along [0 1 0] and next to nothing across it, which doesn't count as the edge's.", "The remaining notes are on the crystal's structure and ground state.", "In r²SCAN, a gap as narrow as this crystal's is often half the real one, or less."]}, "run_times": {"this_property": ["r²SCAN+SOC single point with band energies (12 atoms, 72 k-points, with a search for the band edges over many further k-points): 49 s on 16 vCPUs (Intel Xeon)."]}}